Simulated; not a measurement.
{"formula": "RbAuF4", "space_group": "I4/mcm", "property": "refractive index and optical absorption", "method": {"name": "r²SCAN by independent particles, moved to HSE06's gap, without excitons, local fields, phonons or spin–orbit coupling", "program": "dft", "known_error": "In our tests on 54 crystals with direct gaps over 1.2 eV, it missed the refractive index measured below the gap by 3% on average, while Abbe numbers were about a quarter too high, and absorption near the edge was often only half the measured."}, "notes": ["If p, d or f levels of Au form a band edge, spin–orbit coupling mixes them, which can brighten a weak or forbidden transition, though not one that parity forbids.", "If this gap lies between the filled and the empty d levels of Au, excitations within that shell can absorb light far below it.", "The onsets share the error of HSE06's gap. In our one test on a compound with trivalent Cu, Ag or Au, the mixed-valent AgO, HSE06's gap was a few tenths of an eV narrower than the measured one, though it often overstates other metals' gaps between d levels.", "Coordinates of k are in the reciprocal axes of the conventional cell.", "The remaining notes are on the crystal's structure and ground state.", "In our tests on compounds of Rh, Ir, Pd, Pt or Au with oxygen or a halogen, the gap in r²SCAN was typically 30 to 50% narrower than HSE06's, which may itself be too wide.", "With spin–orbit coupling a gap in r²SCAN is usually too narrow, so it needn't be nearer the real one than the gap without."], "caution": "Some of these results are doubtful; see the notes after them.", "values": {"refractive_index_at_long_wavelengths": 1.55, "electronic_permittivity": 2.4, "refractive_index_at_589_nm": 1.57, "refractive_index_at_589_nm_by_polarisation": {"across c": 1.54, "along c": 1.62}, "birefringence_at_long_wavelengths": 0.081, "birefringence_at_589_nm": 0.087, "abbe_number": 49, "onset_of_direct_absorption_at_1_per_μm_eV": 5.14, "onset_above_band_gap_eV": 0.43, "onset_of_direct_absorption_at_10_per_μm_eV": 6.76, "direct_absorption_at_589_nm_per_μm": 0, "efficiency_of_an_ideal_solar_cell_0.5_μm_thick_by_direct_absorption_percent": 0.0}, "structure": {"cell": {"a": 6.169, "c": 11.95}, "sites": [["Rb", "4a", 0, 0, 0.25], ["Au", "4d", 0, 0.5, 0], ["F", "16l", 0.1577, 0.6577, 0.1135]], "relaxed_in": "r²SCAN", "starting_structure": "a measured one from the Crystallography Open Database"}, "ground_state": {"method": "r²SCAN", "program": "dft", "energy_above_hull_meV_per_atom": 0, "magnetic_order": "none"}, "notes_on_the_results": {"notes": ["Every transition is moved up by 1.68 eV, which makes the least direct gap 4.73 eV, as in HSE06. That is also its band gap, to within 0.02 eV.", "The transition across r²SCAN's least direct gap, at the zone-boundary point k = (0.5, 0.5, 0), is forbidden or nearly so: its Kane energy 2|p|²/m is under 0.01 eV. No transition at that point up to 3.0 eV higher has a mean Kane energy of 1 eV.", "Direct absorption that is under 1 per μm, but can still matter in a thick piece, begins at the least direct gap of 4.73 eV.", "The polarisations' onsets lie close together: their spread, from where one reaches 1 per μm to where all do, is 0.05 eV.", "Up to 12 eV, the mean ε₂, smoothed, has peaks of 1.6 at 6.9 eV and 12 at 8.0 eV.", "Spin–orbit coupling, which is left out, narrows the least direct gap by 0.12 eV, and may move the onsets by as much.", "In hindsight, the test on AgO probably shows no error of HSE06's."]}, "run_times": {"this_property": ["HSE06 single point with band energies (12 atoms, 3×3×3 k-mesh, bands at 5 k-points): 14 s on 16 vCPUs (AMD EPYC).", "r²SCAN single point with independent-particle optics, 2 runs (12 atoms, 75 k-points): 10 s (1 k-point for the optics, 22 empty bands) and 2.8 min (45 empty bands) on 4 vCPUs (AMD EPYC).", "Together these used 16 vCPU-minutes."]}}